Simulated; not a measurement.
{"formula": "C7H10F6O3", "space_group": "P2_1", "property": "orbital make-up of the electronic states", "method": {"name": "r²SCAN+rVV10, with Löwdin's projections of the states", "program": "our DFT code", "known_error": "In our tests on 61 crystals, our DFT code and VASP agreed within 0.05 eV on a centre and 1 point on a share nine times in ten, but another choice of orbitals often changes a share by 10 to 60% of itself, and typically moves a centre by 0.1 eV, or by 0.3 for an early metal's d and 0.7 for a metal's p."}, "notes": ["Our DFT code projects the states on free atoms' orbitals, made orthogonal by Löwdin's method, and our own script averages over energy, so counts and shares are approximate.", "A shell's centre is the mean energy of the middle 80% of its filled states, over all its element's atoms, and its marks are the means around their 10% and 90% points. Its count includes its share of the bonds, so a formally empty shell has one too.", "What a shell has below the lowest energy that is counted, as in the 2s bands of N, O and F, is left out, so its count can be short.", "Energies are from the valence-band top, and states are counted down to −12 eV. A shell may have gaps between its marks, so its centre is a mean and needn't be a level. Weight in a distant band can pull a mark far out, and the centre too.", "The shares of the highest filled and the lowest empty state are means over any states that are degenerate with them. Those within 0.3 eV can differ, since a flatter band nearby can outweigh that state.", "The rest of the states lies in shells that aren't named, such as most elements' outer s, or in no orbital, as between the atoms.", "The remaining notes are on the crystal's structure and ground state.", "In a crystal of molecules, the gap in r²SCAN+rVV10 was typically 35 to 45% narrower than by G₀W₀ in our tests."], "values": {"filled_shells": {"C 2p": {"electrons_per_atom": 2.4, "centre_eV": -4.98, "lower_mark_eV": -8.9, "upper_mark_eV": -1.5}, "H 1s": {"electrons_per_atom": 0.6, "centre_eV": -4.71, "lower_mark_eV": -9.1, "upper_mark_eV": -1.4}, "O 2p": {"electrons_per_atom": 4.8, "centre_eV": -3.14, "lower_mark_eV": -7.8, "upper_mark_eV": -0.3}, "F 2p": {"electrons_per_atom": 5.3, "centre_eV": -5.05, "lower_mark_eV": -8.8, "upper_mark_eV": -3.2}}, "shares_within_0.3_eV_of_the_valence_band_top_percent": {"O 2p": 67, "C 2p": 18, "H 1s": 9, "F 2p": 3, "the rest": 3}, "shares_within_0.3_eV_of_the_conduction_band_bottom_percent": {"H 1s": 37, "C 2p": 24, "F 2p": 3, "O 2p": 1, "the rest": 35}, "shares_of_the_highest_filled_state_percent": {"O 2p": 65, "C 2p": 20, "H 1s": 10, "F 2p": 2, "the rest": 3}, "shares_of_the_lowest_empty_state_percent": {"H 1s": 39, "C 2p": 21, "F 2p": 2, "O 2p": 1, "the rest": 37}}, "structure": {"cell": {"a": 4.65, "b": 9.581, "c": 10.66, "beta": 99.55}, "sites": [["C", "2a", 0.0274, 0, 0.2407], ["C", "2a", 0.0808, 0.5904, 0.8748], ["C", "2a", 0.127, 0.8562, 0.2048], ["C", "2a", 0.2007, 0.7276, 0.833], ["C", "2a", 0.2672, 0.7767, 0.3222], ["C", "2a", 0.3224, 0.6238, 0.2953], ["C", "2a", 0.4909, 0.5542, 0.4136], ["H", "2a", 0.0982, 0.1159, 0.0739], ["H", "2a", 0.1471, 0.4872, 0.7029], ["H", "2a", 0.1166, 0.5671, 0.2718], ["H", "2a", 0.1292, 0.7824, 0.3957], ["H", "2a", 0.2078, 0.0534, 0.3001], ["H", "2a", 0.2262, 0.3415, 0.9194], ["H", "2a", 0.2845, 0.8683, 0.1398], ["H", "2a", 0.3412, 0.5567, 0.0416], ["H", "2a", 0.3661, 0.1724, 0.8061], ["H", "2a", 0.4735, 0.8278, 0.3605], ["O", "2a", 0.1158, 0.2762, 0.859], ["O", "2a", 0.3085, 0.5193, 0.9543], ["O", "2a", 0.4782, 0.6023, 0.1941], ["F", "2a", 0.0035, 0.3018, 0.2426], ["F", "2a", 0.2408, 0.111, 0.5537], ["F", "2a", 0.3041, 0.8088, 0.9341], ["F", "2a", 0.3543, 0.5685, 0.515], ["F", "2a", 0.4233, 0.7064, 0.7696], ["F", "2a", 0.4709, 0.9176, 0.6034]], "relaxed_in": "r²SCAN+rVV10", "starting_structure": "a measured one from the Crystallography Open Database"}, "ground_state": {"method": "r²SCAN+rVV10", "program": "our DFT code", "energy_above_hull_meV_per_atom": 218, "magnetic_order": "none"}, "notes_on_the_results": {"notes": ["The remaining notes are on the crystal's structure and ground state.", "Its volume ends 9% smaller than in the measured structure from which it began. The calculation leaves out thermal and zero-point expansion."]}, "run_times": {"this_property": ["Our DFT code, r²SCAN+rVV10 single point with density of states (52 atoms, 54 k-points, 432-point k-mesh for the density of states): 2.4 min on 16 vCPUs (AMD EPYC)."]}}